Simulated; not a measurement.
{"formula": "Zn4Ta2O9", "space_group": "P-3c1", "property": "orbital make-up of the electronic states", "method": {"name": "r²SCAN, with Löwdin's projections of the states", "program": "our DFT code", "known_error": "In our tests on 61 crystals, our DFT code and VASP agreed within 0.05 eV on a centre and 1 point on a share nine times in ten, but another choice of orbitals often changes a share by 10 to 60% of itself, and typically moves a centre by 0.1 eV, or by 0.3 for an early metal's d and 0.7 for a metal's p."}, "notes": ["Our DFT code projects the states on free atoms' orbitals, made orthogonal by Löwdin's method, and our own script averages over energy, so counts and shares are approximate.", "A shell's centre is the mean energy of the middle 80% of its filled states, over all its element's atoms, and its marks are the means around their 10% and 90% points. Its count includes its share of the bonds, so a formally empty shell has one too.", "What a shell has below the lowest energy that is counted, as in the 2s bands of N, O and F, is left out, so its count can be short.", "In our tests against measurement (in arXiv:1505.05245 and arXiv:2007.11150), r²SCAN put the d states of Zn and Cd 1.6 to 3.2 eV too high.", "Energies are from the valence-band top, and states are counted down to −12 eV, or −17 for Zn 3d. A shell may have gaps between its marks, so its centre is a mean and needn't be a level. Weight in a distant band can pull a mark far out, and the centre too.", "The shares of the highest filled and the lowest empty state are means over any states that are degenerate with them. Those within 0.3 eV can differ, since a flatter band nearby can outweigh that state.", "These states are calculated without spin–orbit coupling, which would split Ta 5d.", "The remaining notes are on the crystal's structure and ground state.", "In a wide-gap oxide of Ti, V, Nb, Ta, Mo or W, the gap in r²SCAN is typically 0 to 15% below the measured edge of absorption, by our tests."], "caution": "Some of these results are doubtful; see the notes after them.", "values": {"filled_shells": {"Zn 3d": {"electrons_per_atom": 9.9, "centre_eV": -4.36, "lower_mark_eV": -5.4, "upper_mark_eV": -2.2}, "Ta 5d": {"electrons_per_atom": 2.4, "centre_eV": -3.98, "lower_mark_eV": -5.9, "upper_mark_eV": -1.5}, "O 2p": {"electrons_per_atom": 5.1, "centre_eV": -2.79, "lower_mark_eV": -5.6, "upper_mark_eV": -0.7}}, "shares_within_0.3_eV_of_the_valence_band_top_percent": {"O 2p": 81, "Zn 3d": 17, "the rest": 2}, "shares_within_0.3_eV_of_the_conduction_band_bottom_percent": {"Ta 5d": 48, "O 2p": 9, "the rest": 43}, "shares_of_the_highest_filled_state_percent": {"O 2p": 83, "Zn 3d": 16, "the rest": 1}, "shares_of_the_lowest_empty_state_percent": {"Ta 5d": 42, "O 2p": 5, "the rest": 52}}, "structure": {"cell": {"a": 5.172, "c": 14.151}, "sites": [["Zn", "4d", "1/3", "2/3", 0.0159], ["Zn", "4d", "1/3", "2/3", 0.3011], ["Ta", "4c", 0, 0, 0.1408], ["O", "6f", 0.2859, 0, 0.25], ["O", "12g", 0.022, 0.3415, 0.9158]], "relaxed_in": "r²SCAN", "starting_structure": "a calculated one from the Materials Project"}, "ground_state": {"method": "r²SCAN", "program": "our DFT code", "energy_above_hull_meV_per_atom": 31, "magnetic_order": "none"}, "notes_on_the_results": {"notes": ["The rest of the states lies in shells that aren't named, such as most elements' outer s, or in no orbital, as between the atoms. At the conduction-band bottom it is so large that the named shells are a poor description. Most metals' empty p shells aren't projected on, so their neighbours' counts and shares take in part of that weight."]}, "run_times": {"this_property": ["Our DFT code, r²SCAN single point with density of states (30 atoms, 108 k-points, 676-point k-mesh for the density of states): 36 s on 16 vCPUs (AMD EPYC)."]}}